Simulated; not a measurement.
{"formula": "Ba2NF", "space_group": "R3m", "property": "refractive index and optical absorption", "method": {"name": "r²SCAN by independent particles, moved to HSE06's gap, without excitons, local fields, phonons or spin–orbit coupling", "program": "dft", "known_error": "In our tests on 54 crystals with direct gaps over 1.2 eV, it missed the refractive index measured below the gap by 3% on average, while Abbe numbers were about a quarter too high, and absorption near the edge was often only half the measured."}, "notes": ["The onsets share the error of HSE06's gap. In our tests on 150 semiconductors to which it gave 1 to 4 eV, HSE06 missed the measured gap by 0.3 eV on average, and was up to about 1 eV too narrow in ionic ones.", "Coordinates of k are in the reciprocal axes of the conventional cell.", "The remaining notes are on the crystal's structure and ground state.", "The gap in r²SCAN is typically 20 to 30% too narrow, by our tests."], "structure": {"cell": {"a": 3.907, "c": 20.638}, "sites": [["Ba", "3a", 0, 0, 0], ["Ba", "3a", 0, 0, 0.185], ["N", "3a", 0, 0, 0.5924], ["F", "3a", 0, 0, 0.7609]], "relaxed_in": "r²SCAN", "starting_structure": "a calculated one from the Alexandria database"}, "values": {"refractive_index_at_long_wavelengths": 2.23, "electronic_permittivity": 4.96, "refractive_index_at_589_nm": 2.41, "refractive_index_at_589_nm_by_polarisation": {"across c": 2.43, "along c": 2.39}, "birefringence_at_long_wavelengths": 0.041, "birefringence_at_589_nm": 0.041, "abbe_number": null, "onset_of_direct_absorption_at_1_per_μm_eV": 2.51, "onset_above_band_gap_eV": 0.1, "onset_of_direct_absorption_at_10_per_μm_eV": 3.01, "direct_absorption_at_589_nm_per_μm": 0, "efficiency_of_an_ideal_solar_cell_0.5_μm_thick_by_direct_absorption_percent": 11.5}, "ground_state": {"method": "r²SCAN", "program": "dft", "energy_above_hull_meV_per_atom": 20, "magnetic_order": "none"}, "notes_on_the_results": {"notes": ["Every transition is moved up by 0.68 eV, which makes the least direct gap 2.48 eV, as in HSE06. The band gap in HSE06 is 2.41 eV, and without phonons nothing is absorbed between the two.", "The transition across r²SCAN's least direct gap, at the zone-boundary point k = (0, 0.5, 1), is weak: its Kane energy 2|p|²/m is 0.19 eV, as a mean over polarisations (0.09 across c and 0.40 along c). That is summed over the 2 transitions within about 0.03 eV of the lowest. No transition at that point up to 3.0 eV higher has a mean Kane energy of 1 eV.", "The polarisations' onsets lie close together: their spread, from where one reaches 1 per μm to where all do, is 0.07 eV.", "Up to 9 eV, the mean ε₂, smoothed by 0.1 eV, has 5 peaks, of which the lowest in energy and the most prominent are 4.5 at 3.7 eV, 6.6 at 4.3 eV, 4.7 at 5.7 eV and 4.7 at 7.7 eV.", "The mean index rises by 0.2521 from 656 to 486 nm, for an Abbe number of 5.6, which doesn't count, since the crystal absorbs at or near those wavelengths.", "Sunlight (AM1.5G) offers 7.4 mA/cm² above the band gap of 2.41 eV, of which a film 500 nm thick on a mirror, with no reflection at its front, absorbs 5.9 by direct transitions. With only the radiative loss of a perfect absorber with that gap, a film's efficiency would be 11.5%.", "The remaining notes are on the crystal's structure and ground state.", "The crystal's relaxation began in space group Cm with 4 atoms in the primitive cell, and ended within 0.03 Å of the higher symmetry of space group R3m.", "The crystal lies 20 meV per atom above another structure of this formula, one from the Materials Project in space group R-3m."]}, "run_times": {"this_property": ["HSE06 single point with band energies (4 atoms, 108 k-points, bands at 4 k-points): 11 s on 16 vCPUs (AMD EPYC).", "r²SCAN single point with independent-particle optics (4 atoms, 196 k-points, 44 bands, k·p interpolation between the k-points): 23 s on 4 vCPUs (AMD EPYC).", "r²SCAN single point with independent-particle optics (4 atoms, 196 k-points, 1 k-point for the optics, 18 empty bands): 10 s on 4 vCPUs (AMD EPYC).", "Together these used 5.1 vCPU-minutes."]}}